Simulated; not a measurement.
{"material": "Zn₀.₁₈₇₅Mg₀.₈₁₂₅Se₀.₈₁₂₅Te₀.₁₈₇₅/In₀.₄₃₇₅Al₀.₂₅Ga₀.₃₁₂₅As₀.₂₅P₀.₁₂₅Sb₀.₆₂₅ on GaSb(110)", "family": "junctions between semiconductors of different families", "design": {"substrate": "GaSb", "face": "110", "first": "Zn0.1875Mg0.8125Se0.8125Te0.1875", "second": "In0.4375Al0.25Ga0.3125As0.25P0.125Sb0.625"}, "junction": "Zn₀.₁₈₇₅Mg₀.₈₁₂₅Se₀.₈₁₂₅Te₀.₁₈₇₅/In₀.₄₃₇₅Al₀.₂₅Ga₀.₃₁₂₅As₀.₂₅P₀.₁₂₅Sb₀.₆₂₅ on GaSb(110)", "substrate": "GaSb", "face": "110", "method": "VASP. Each layer is strained to the substrate's lattice and relaxed in r²SCAN+rVV10. Its band edges are HSE06's, plus the shift that spin–orbit coupling gives the valence edge in r²SCAN. A superlattice of the two, relaxed in r²SCAN, lines them up. An alloy's conduction edge is the centre of its lowest unfolded valley. Its valence edge comes from the centre of its cell's three top levels, split again by the standard three-band formula, with its parents' calculated splitting under this strain and the cell's own strength of spin–orbit coupling.", "check_against_measurements": {"summary": "Against 14 measured junctions between families, the barrier for holes missed by 0.38 eV on average and by up to 0.75. Ten have germanium or its tin alloy as one side, six of them from one laboratory, and all ten steps came out too large in size. Only two join a III–V to a II–VI, and both came out about 0.2 eV too small. The other two, with silicon and copper chloride, came out 0.6 eV too small, and silicon-rich layers were left out of these rules after that was seen. Ten were measured on (001), where the offset depends on the interface's make-up, and all were calculated on (110). Barriers for electrons missed by 0.34 on average, their changes were no better than predicting none, and the gaps weren't scored.", "properties": {"barrier for holes": {"bar": "missed, with values 0.38 eV off on average against a bar of 0.34, though its error in a change is 0.17 where predicting no change has 0.49", "least_change_taken_as_resolved": "0.65 eV"}}, "failed": {"barrier for electrons": "an error in a change of 0.34 eV, against a bar of 0.17 and 0.33 for predicting no change"}}, "limits": "The atoms are at rest and the interfaces abrupt. Each layer is taken as coherent and uniform, whether or not it could be grown so. This method's gaps are mostly too small, by up to about 0.3 eV in cubic III–V compounds, 0.5 in cubic II–VI ones and 0.9 in ZnO, so it can close a narrow gap that is really open. Real interfaces between families mix and dope each other, which is left out. Against the centre of the top levels in cells of 256 atoms, in r²SCAN without spin–orbit coupling, an alloy's valence edge was mostly within 0.04 eV, but up to 0.12 too low in alloys of very unlike anions, whose highest, partly localised level lay up to 0.18 above it. The small cell also mixes the valleys, so the conduction edge can lie 0.3 eV above the cell's lowest level, and is then uncertain by about 0.1.", "definition": "A barrier is the step in energy that a carrier meets in passing from the first layer into the second, as the mean of the superlattice's two interfaces. For electrons it is the second layer's conduction edge less the first's, and for holes the first layer's valence edge less the second's.", "barriers_eV": {"HSE06": {"electrons": -0.287, "holes": -1.503}, "HSE06 with spin–orbit coupling": {"electrons": -0.287, "holes": -1.57}}, "alignment_as_calculated": "of type I, with both carriers in the second layer, though its smaller barrier is near enough to zero for the method's error to change the type", "first_layer": {"material": "Zn0.1875Mg0.8125Se0.8125Te0.1875", "cell": "one special quasirandom structure of 32 atoms", "unstrained_a_by_Vegards_law_A": 5.975, "mean_strain_in_plane_percent": 2.24, "strain_along_growth_axis_percent": -1.89, "mean_tensile_stress_in_plane_GPa": 1.9, "mean_bond_lengths_A": {"Mg–Se": 2.599, "Mg–Te": 2.766, "Zn–Se": 2.516, "Zn–Te": 2.633}, "band_gap_eV": {"HSE06": 2.684, "HSE06 with spin–orbit coupling": 2.58}, "HSE06_valleys_above_conduction_edge_eV": {"Γ": [0.0], "X": [0.98, 0.99, 0.95], "Δ": [1.15, 1.15, 1.1], "L": [1.38, 1.4, 1.61, 1.58]}, "splitting_of_top_two_valence_bands_from_its_parents_under_this_strain_eV": 0.174, "small_cells_own_highest_level_above_the_valence_edge_eV": 0.008, "structure_before_relaxing": {"cell_A": [[8.639, 0.0, 0.0], [0.0, 12.218, 0.0], [0.0, 0.0, 8.338]], "symbols": ["Zn", "Se", "Mg", "Te", "Mg", "Te", "Mg", "Se", "Mg", "Se", "Mg", "Se", "Mg", "Te", "Mg", "Se", "Zn", "Se", "Mg", "Se", "Mg", "Se", "Mg", "Se", "Zn", "Se", "Mg", "Se", "Mg", "Se", "Mg", "Se"], "positions_A": [[0.0, 0.0, 1.042], [0.0, 1.527, 3.127], [2.16, 3.054, 3.127], [2.16, 4.582, 1.042], [0.0, 0.0, 5.211], [0.0, 1.527, 7.296], [2.16, 3.054, 7.296], [2.16, 4.582, 5.211], [0.0, 6.109, 1.042], [0.0, 7.636, 3.127], [2.16, 9.164, 3.127], [2.16, 10.691, 1.042], [0.0, 6.109, 5.211], [0.0, 7.636, 7.296], [2.16, 9.164, 7.296], [2.16, 10.691, 5.211], [4.32, 0.0, 1.042], [4.32, 1.527, 3.127], [6.48, 3.054, 3.127], [6.48, 4.582, 1.042], [4.32, 0.0, 5.211], [4.32, 1.527, 7.296], [6.48, 3.054, 7.296], [6.48, 4.582, 5.211], [4.32, 6.109, 1.042], [4.32, 7.636, 3.127], [6.48, 9.164, 3.127], [6.48, 10.691, 1.042], [4.32, 6.109, 5.211], [4.32, 7.636, 7.296], [6.48, 9.164, 7.296], [6.48, 10.691, 5.211]]}, "structure_after_relaxing": {"cell_A": [[8.639, 0.0, 0.0], [0.0, 12.218, 0.0], [0.0, 0.0, 8.29]], "symbols": ["Zn", "Se", "Mg", "Te", "Mg", "Te", "Mg", "Se", "Mg", "Se", "Mg", "Se", "Mg", "Te", "Mg", "Se", "Zn", "Se", "Mg", "Se", "Mg", "Se", "Mg", "Se", "Zn", "Se", "Mg", "Se", "Mg", "Se", "Mg", "Se"], "positions_A": [[0.007, -0.058, 1.108], [-0.022, 1.466, 3.071], [2.183, 2.882, 3.165], [2.25, 4.676, 1.068], [-0.003, -0.19, 5.065], [-0.026, 1.481, 7.277], [2.294, 2.999, 7.185], [2.195, 4.557, 5.137], [-0.124, 6.124, 1.138], [-0.015, 7.717, 3.134], [2.189, 9.14, 3.054], [2.2, 10.833, 1.072], [-0.004, 5.982, 5.072], [-0.012, 7.728, 7.219], [2.298, 9.257, 7.3], [2.215, 10.677, 5.139], [4.334, 0.003, 1.068], [4.342, 1.462, 3.07], [6.45, 2.981, 3.061], [6.374, 4.664, 1.071], [4.323, -0.033, 5.173], [4.35, 1.444, 7.307], [6.348, 3.116, 7.29], [6.44, 4.556, 5.134], [4.401, 6.215, 1.062], [4.34, 7.653, 3.076], [6.453, 9.165, 3.102], [6.454, 10.832, 1.094], [4.32, 6.09, 5.172], [4.346, 7.642, 7.302], [6.351, 9.295, 7.303], [6.423, 10.698, 5.156]]}}, "second_layer": {"material": "In0.4375Al0.25Ga0.3125As0.25P0.125Sb0.625", "cell": "one special quasirandom structure of 32 atoms", "unstrained_a_by_Vegards_law_A": 6.107, "mean_strain_in_plane_percent": 0.03, "strain_along_growth_axis_percent": -0.2, "mean_tensile_stress_in_plane_GPa": 0.1, "mean_bond_lengths_A": {"Al–As": 2.496, "Al–P": 2.433, "Al–Sb": 2.661, "Ga–As": 2.509, "Ga–P": 2.433, "Ga–Sb": 2.646, "In–As": 2.65, "In–P": 2.572, "In–Sb": 2.791}, "band_gap_eV": {"HSE06": 0.894, "HSE06 with spin–orbit coupling": 0.722}, "HSE06_valleys_above_conduction_edge_eV": {"Γ": [0.0], "L": [0.45, 0.5, 0.54, 0.5], "Δ": [0.85, 0.84, 0.69], "X": [0.87, 0.87, 0.71]}, "splitting_of_top_two_valence_bands_from_its_parents_under_this_strain_eV": 0.002, "small_cells_own_highest_level_above_the_valence_edge_eV": 0.107, "structure_before_relaxing": {"cell_A": [[8.639, 0.0, 0.0], [0.0, 12.218, 0.0], [0.0, 0.0, 8.635]], "symbols": ["Al", "Sb", "In", "As", "Al", "Sb", "Ga", "As", "Al", "Sb", "Al", "P", "In", "Sb", "Ga", "As", "Ga", "P", "In", "Sb", "In", "Sb", "In", "Sb", "Ga", "As", "In", "Sb", "In", "Sb", "Ga", "Sb"], "positions_A": [[0.0, 0.0, 1.079], [0.0, 1.527, 3.238], [2.16, 3.054, 3.238], [2.16, 4.582, 1.079], [0.0, 0.0, 5.397], [0.0, 1.527, 7.556], [2.16, 3.054, 7.556], [2.16, 4.582, 5.397], [0.0, 6.109, 1.079], [0.0, 7.636, 3.238], [2.16, 9.164, 3.238], [2.16, 10.691, 1.079], [0.0, 6.109, 5.397], [0.0, 7.636, 7.556], [2.16, 9.164, 7.556], [2.16, 10.691, 5.397], [4.32, 0.0, 1.079], [4.32, 1.527, 3.238], [6.48, 3.054, 3.238], [6.48, 4.582, 1.079], [4.32, 0.0, 5.397], [4.32, 1.527, 7.556], [6.48, 3.054, 7.556], [6.48, 4.582, 5.397], [4.32, 6.109, 1.079], [4.32, 7.636, 3.238], [6.48, 9.164, 3.238], [6.48, 10.691, 1.079], [4.32, 6.109, 5.397], [4.32, 7.636, 7.556], [6.48, 9.164, 7.556], [6.48, 10.691, 5.397]]}, "structure_after_relaxing": {"cell_A": [[8.639, 0.0, 0.0], [0.0, 12.218, 0.0], [0.0, 0.0, 8.62]], "symbols": ["Al", "Sb", "In", "As", "Al", "Sb", "Ga", "As", "Al", "Sb", "Al", "P", "In", "Sb", "Ga", "As", "Ga", "P", "In", "Sb", "In", "Sb", "In", "Sb", "Ga", "As", "In", "Sb", "In", "Sb", "Ga", "Sb"], "positions_A": [[0.226, -0.167, 1.074], [0.055, 1.339, 3.223], [2.245, 3.069, 3.18], [2.188, 4.657, 1.007], [0.176, -0.145, 5.41], [0.198, 1.448, 7.57], [2.192, 3.207, 7.586], [2.201, 4.469, 5.455], [0.149, 6.069, 1.068], [0.169, 7.662, 3.138], [2.236, 9.305, 3.148], [2.215, 10.696, 1.121], [0.13, 6.073, 5.409], [0.055, 7.77, 7.648], [2.179, 9.388, 7.64], [2.133, 10.574, 5.36], [4.128, -0.025, 1.177], [4.208, 1.398, 3.102], [6.328, 2.831, 3.137], [6.438, 4.773, 1.125], [4.192, 0.015, 5.278], [4.17, 1.512, 7.651], [6.503, 2.993, 7.612], [6.429, 4.55, 5.327], [4.159, 6.198, 1.127], [4.117, 7.679, 3.126], [6.383, 9.04, 3.181], [6.448, 10.822, 1.039], [4.172, 6.192, 5.321], [4.258, 7.776, 7.628], [6.46, 9.204, 7.605], [6.534, 10.679, 5.442]]}}, "superlattice_before_relaxing": {"cell_A": [[8.639, 0.0, 0.0], [0.0, 12.218, 0.0], [0.0, 0.0, 33.82]], "symbols": ["Zn", "Se", "Mg", "Te", "Mg", "Te", "Mg", "Se", "Mg", "Se", "Mg", "Se", "Mg", "Te", "Mg", "Se", "Zn", "Se", "Mg", "Se", "Mg", "Se", "Mg", "Se", "Zn", "Se", "Mg", "Se", "Mg", "Se", "Mg", "Se", "Zn", "Se", "Mg", "Te", "Mg", "Te", "Mg", "Se", "Mg", "Se", "Mg", "Se", "Mg", "Te", "Mg", "Se", "Zn", "Se", "Mg", "Se", "Mg", "Se", "Mg", "Se", "Zn", "Se", "Mg", "Se", "Mg", "Se", "Mg", "Se", "Al", "Sb", "In", "As", "Al", "Sb", "Ga", "As", "Al", "Sb", "Al", "P", "In", "Sb", "Ga", "As", "Ga", "P", "In", "Sb", "In", "Sb", "In", "Sb", "Ga", "As", "In", "Sb", "In", "Sb", "Ga", "Sb", "Al", "Sb", "In", "As", "Al", "Sb", "Ga", "As", "Al", "Sb", "Al", "P", "In", "Sb", "Ga", "As", "Ga", "P", "In", "Sb", "In", "Sb", "In", "Sb", "Ga", "As", "In", "Sb", "In", "Sb", "Ga", "Sb"], "positions_A": [[0.007, 12.16, 1.108], [8.618, 1.466, 3.071], [2.183, 2.882, 3.165], [2.25, 4.676, 1.068], [8.636, 12.028, 5.065], [8.613, 1.481, 7.277], [2.294, 2.999, 7.185], [2.195, 4.557, 5.137], [8.516, 6.124, 1.138], [8.624, 7.717, 3.134], [2.189, 9.14, 3.054], [2.2, 10.833, 1.072], [8.636, 5.982, 5.072], [8.627, 7.728, 7.219], [2.298, 9.257, 7.3], [2.215, 10.677, 5.139], [4.334, 0.003, 1.068], [4.342, 1.462, 3.07], [6.45, 2.981, 3.061], [6.374, 4.664, 1.071], [4.323, 12.185, 5.173], [4.35, 1.444, 7.307], [6.348, 3.116, 7.29], [6.44, 4.556, 5.134], [4.401, 6.215, 1.062], [4.34, 7.653, 3.076], [6.453, 9.165, 3.102], [6.454, 10.832, 1.094], [4.32, 6.09, 5.172], [4.346, 7.642, 7.302], [6.351, 9.295, 7.303], [6.423, 10.698, 5.156], [0.007, 12.16, 9.399], [8.618, 1.466, 11.361], [2.183, 2.882, 11.455], [2.25, 4.676, 9.358], [8.636, 12.028, 13.355], [8.613, 1.481, 15.567], [2.294, 2.999, 15.475], [2.195, 4.557, 13.427], [8.516, 6.124, 9.428], [8.624, 7.717, 11.424], [2.189, 9.14, 11.344], [2.2, 10.833, 9.362], [8.636, 5.982, 13.362], [8.627, 7.728, 15.51], [2.298, 9.257, 15.591], [2.215, 10.677, 13.43], [4.334, 0.003, 9.358], [4.342, 1.462, 11.361], [6.45, 2.981, 11.352], [6.374, 4.664, 9.362], [4.323, 12.185, 13.463], [4.35, 1.444, 15.597], [6.348, 3.116, 15.581], [6.44, 4.556, 13.424], [4.401, 6.215, 9.353], [4.34, 7.653, 11.367], [6.453, 9.165, 11.393], [6.454, 10.832, 9.384], [4.32, 6.09, 13.462], [4.346, 7.642, 15.592], [6.351, 9.295, 15.594], [6.423, 10.698, 13.446], [0.226, 12.051, 17.655], [0.055, 1.339, 19.804], [2.245, 3.069, 19.761], [2.188, 4.657, 17.588], [0.176, 12.073, 21.991], [0.198, 1.448, 24.151], [2.192, 3.207, 24.167], [2.201, 4.469, 22.036], [0.149, 6.069, 17.649], [0.169, 7.662, 19.719], [2.236, 9.305, 19.729], [2.215, 10.696, 17.701], [0.13, 6.073, 21.989], [0.055, 7.77, 24.228], [2.179, 9.388, 24.221], [2.133, 10.574, 21.941], [4.128, 12.193, 17.758], [4.208, 1.398, 19.683], [6.328, 2.831, 19.718], [6.438, 4.773, 17.705], [4.192, 0.015, 21.859], [4.17, 1.512, 24.232], [6.503, 2.993, 24.193], [6.429, 4.55, 21.908], [4.159, 6.198, 17.708], [4.117, 7.679, 19.707], [6.383, 9.04, 19.762], [6.448, 10.822, 17.62], [4.172, 6.192, 21.902], [4.258, 7.776, 24.208], [6.46, 9.204, 24.185], [6.534, 10.679, 22.022], [0.226, 12.051, 26.274], [0.055, 1.339, 28.423], [2.245, 3.069, 28.381], [2.188, 4.657, 26.208], [0.176, 12.073, 30.61], [0.198, 1.448, 32.77], [2.192, 3.207, 32.786], [2.201, 4.469, 30.656], [0.149, 6.069, 26.269], [0.169, 7.662, 28.339], [2.236, 9.305, 28.348], [2.215, 10.696, 26.321], [0.13, 6.073, 30.609], [0.055, 7.77, 32.848], [2.179, 9.388, 32.841], [2.133, 10.574, 30.561], [4.128, 12.193, 26.377], [4.208, 1.398, 28.302], [6.328, 2.831, 28.338], [6.438, 4.773, 26.325], [4.192, 0.015, 30.479], [4.17, 1.512, 32.851], [6.503, 2.993, 32.813], [6.429, 4.55, 30.528], [4.159, 6.198, 26.327], [4.117, 7.679, 28.327], [6.383, 9.04, 28.382], [6.448, 10.822, 26.24], [4.172, 6.192, 30.522], [4.258, 7.776, 32.828], [6.46, 9.204, 32.805], [6.534, 10.679, 30.642]]}, "superlattice_after_relaxing": {"cell_A": [[8.639, 0.0, 0.0], [0.0, 12.218, 0.0], [0.0, 0.0, 33.82]], "symbols": ["Zn", "Se", "Mg", "Te", "Mg", "Te", "Mg", "Se", "Mg", "Se", "Mg", "Se", "Mg", "Te", "Mg", "Se", "Zn", "Se", "Mg", "Se", "Mg", "Se", "Mg", "Se", "Zn", "Se", "Mg", "Se", "Mg", "Se", "Mg", "Se", "Zn", "Se", "Mg", "Te", "Mg", "Te", "Mg", "Se", "Mg", "Se", "Mg", "Se", "Mg", "Te", "Mg", "Se", "Zn", "Se", "Mg", "Se", "Mg", "Se", "Mg", "Se", "Zn", "Se", "Mg", "Se", "Mg", "Se", "Mg", "Se", "Al", "Sb", "In", "As", "Al", "Sb", "Ga", "As", "Al", "Sb", "Al", "P", "In", "Sb", "Ga", "As", "Ga", "P", "In", "Sb", "In", "Sb", "In", "Sb", "Ga", "As", "In", "Sb", "In", "Sb", "Ga", "Sb", "Al", "Sb", "In", "As", "Al", "Sb", "Ga", "As", "Al", "Sb", "Al", "P", "In", "Sb", "Ga", "As", "Ga", "P", "In", "Sb", "In", "Sb", "In", "Sb", "Ga", "As", "In", "Sb", "In", "Sb", "Ga", "Sb"], "positions_A": [[0.033, 12.162, 1.046], [8.608, 1.377, 3.089], [2.17, 2.767, 3.14], [2.213, 4.59, 1.025], [8.631, 11.937, 5.066], [8.619, 1.374, 7.285], [2.292, 2.898, 7.169], [2.201, 4.451, 5.114], [8.515, 6.107, 1.184], [8.623, 7.619, 3.223], [2.175, 9.022, 3.046], [2.153, 10.707, 1.024], [8.639, 5.869, 5.127], [8.637, 7.619, 7.261], [2.29, 9.169, 7.292], [2.207, 10.581, 5.124], [4.288, -0.117, 1.08], [4.331, 1.352, 3.114], [6.442, 2.869, 3.125], [6.396, 4.625, 1.197], [4.324, 12.072, 5.193], [4.342, 1.334, 7.325], [6.345, 2.991, 7.287], [6.437, 4.461, 5.173], [4.385, 6.162, 1.091], [4.328, 7.558, 3.153], [6.455, 9.052, 3.076], [6.487, 10.76, 1.076], [4.32, 5.996, 5.213], [4.338, 7.55, 7.324], [6.362, 9.178, 7.269], [6.426, 10.593, 5.131], [0.021, 12.047, 9.404], [8.615, 1.354, 11.372], [2.183, 2.754, 11.476], [2.245, 4.549, 9.371], [8.645, 11.942, 13.374], [8.705, 1.436, 15.58], [2.309, 3.116, 15.624], [2.199, 4.45, 13.431], [8.51, 6.001, 9.452], [8.627, 7.607, 11.445], [2.191, 9.033, 11.389], [2.203, 10.71, 9.387], [8.653, 5.856, 13.35], [8.7, 7.588, 15.525], [2.304, 9.28, 15.724], [2.203, 10.572, 13.477], [4.333, -0.109, 9.376], [4.346, 1.338, 11.394], [6.449, 2.865, 11.316], [6.37, 4.55, 9.345], [4.315, 12.062, 13.5], [4.249, 1.397, 15.615], [6.327, 2.95, 15.453], [6.452, 4.45, 13.347], [4.392, 6.105, 9.362], [4.349, 7.556, 11.374], [6.465, 9.065, 11.333], [6.46, 10.723, 9.345], [4.312, 5.965, 13.43], [4.232, 7.531, 15.555], [6.316, 9.051, 15.454], [6.44, 10.585, 13.394], [0.179, 12.069, 17.729], [0.05, 1.459, 19.801], [2.243, 3.198, 19.803], [2.225, 4.744, 17.648], [0.174, 12.193, 21.987], [0.191, 1.564, 24.146], [2.188, 3.318, 24.172], [2.193, 4.596, 22.06], [0.129, 6.048, 17.683], [0.162, 7.778, 19.656], [2.237, 9.439, 19.756], [2.244, 10.826, 17.783], [0.129, 6.213, 21.952], [0.053, 7.882, 24.216], [2.18, 9.497, 24.224], [2.125, 10.682, 21.963], [4.188, 12.277, 17.825], [4.219, 1.546, 19.679], [6.339, 2.974, 19.677], [6.412, 4.767, 17.541], [4.196, 0.113, 21.83], [4.168, 1.621, 24.202], [6.496, 3.112, 24.178], [6.441, 4.672, 21.886], [4.2, 6.24, 17.765], [4.127, 7.815, 19.684], [6.388, 9.174, 19.759], [6.419, 10.85, 17.548], [4.177, 6.301, 21.871], [4.26, 7.883, 24.191], [6.459, 9.317, 24.198], [6.541, 10.79, 22.033], [0.223, 12.166, 26.267], [0.071, 1.456, 28.415], [2.249, 3.203, 28.363], [2.187, 4.775, 26.196], [0.165, 12.17, 30.586], [0.123, 1.483, 32.769], [2.184, 3.11, 32.619], [2.214, 4.584, 30.643], [0.145, 6.177, 26.253], [0.183, 7.754, 28.335], [2.239, 9.416, 28.316], [2.217, 10.815, 26.308], [0.137, 6.207, 30.642], [0.018, 7.874, 32.89], [2.174, 9.366, 32.668], [2.146, 10.69, 30.506], [4.139, 12.309, 26.356], [4.209, 1.53, 28.272], [6.341, 2.945, 28.369], [6.439, 4.872, 26.335], [4.207, 0.143, 30.429], [4.214, 1.505, 32.859], [6.474, 3.086, 32.8], [6.436, 4.694, 30.56], [4.164, 6.305, 26.314], [4.111, 7.779, 28.321], [6.389, 9.116, 28.403], [6.453, 10.921, 26.267], [4.185, 6.339, 30.552], [4.327, 7.854, 32.902], [6.488, 9.358, 32.801], [6.527, 10.806, 30.634]]}, "run_times": ["r²SCAN+rVV10 relaxation of a strained layer in VASP, 2 runs (32 atoms): 3,125 to 3,606 s each on 16 vCPUs (AMD EPYC).", "r²SCAN and HSE06 levels of a strained layer in VASP, 2 runs (32 atoms): 1,524 to 2,764 s each on 16 vCPUs (AMD EPYC).", "r²SCAN levels of a strained layer, without and with spin–orbit coupling, in VASP, 2 runs (32 atoms): 445 to 751 s each on 16 vCPUs (AMD EPYC, Intel Xeon).", "r²SCAN relaxation of the superlattice in VASP (128 atoms): 3,965 s on 60 vCPUs (Intel Xeon)."]}